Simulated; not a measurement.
{"formula": "SrCoIn6", "space_group": "P4/mmm", "property": "relaxed structure and formation energy", "method": {"name": "r²SCAN", "program": "dft", "known_error": "On magnetic metals in our tests, it missed measured formation enthalpies by 0.08 eV per atom and volumes by 2% on average. Its competing phases and elements may have used any of our builds. Put on one zero, their energies agreed within 0.13 meV per atom in nine of ten, but about one magnetic run in fifty ended in another state."}, "notes": ["A learned potential took the relaxation's first steps, and DFT finished it. No distortion of lower symmetry was looked for, except any that an order of spins or orbitals brings, so the crystal may be unstable against one.", "The hull is built from a list of measured and predicted phases of these elements, in the same method. Most of those were relaxed by a learned potential and then loosely by DFT, which in a few left the potential's cell as it was.", "In our tests the cohesive energies of 22 transition metals missed by 0.4 eV per atom on average, and a compound carries its elements' errors in proportion.", "The states at the Fermi level are averaged over about 0.1 eV.", "A label such as In1 counts that element's sites, in the structure's order.", "Our list of phases has no other structure of this formula, so none was compared.", "r²SCAN puts the magnetic metals Cr, Fe and Co too low in energy beside many of their compounds, so one that has been made can seem unstable, most of all where that element is among its competing phases. In our tests, the formation energies of CoSb, Co₂P, Zr₂Co, HfCo₂, FeGe, FeSi and Cr₃Si lay about 0.1 to 0.2 eV per atom above measured ones, but those of Pt's alloys with Cr or Fe (CrPt₃, FePt, FePt₃ and Fe₃Pt) lay about as far below."], "caution": "Some of these results are doubtful; see the notes after them.", "structure": {"cell": {"a": 4.578, "c": 9.545}, "sites": [["Sr", "1a", 0, 0, 0], ["Co", "1b", 0, 0, 0.5], ["In", "2h", 0.5, 0.5, 0.146], ["In", "4i", 0, 0.5, 0.3441]], "relaxed_in": "r²SCAN", "before_relaxation": {"source": "a guess, made by putting other elements into a known structure and scaling its cell", "space_group": "P4/mmm", "cell": {"a": 4.647, "c": 9.19}, "sites": [["Sr", "1a", 0, 0, 0], ["Co", "1b", 0, 0, 0.5], ["In", "2h", 0.5, 0.5, 0.1495], ["In", "4i", 0, 0.5, 0.3413]]}}, "values": {"formation_energy_eV_per_atom": -0.196, "energy_above_hull_meV_per_atom": 64, "cohesive_energy_eV_per_atom": 2.81, "band_gap_eV": 0.0, "states_at_fermi_level_per_eV_per_atom": 0.38, "unenhanced_sommerfeld_coefficient_mJ_per_K2_per_mol_of_atoms": 0.9, "density_g_per_cm3": 6.93, "volume_Å3_per_atom": 25.01, "magnetic_order": "antiferromagnetic", "kind_of_order_is_decided_in_this_method": true, "net_moment_μB_per_formula_unit": 0.0, "dimensions_of_bonding": 3, "is_polar": false, "nearest_neighbours_Å": {"Co–In": 2.73, "In–In": 2.79, "Sr–In": 3.52}, "neighbours": {"Sr": "16 In (8 at 3.52 and 8 at 4.00 Å)", "Co": "8 In at 2.73 Å [cube]", "In1": "5 In (1 at 2.79 and 4 at 2.97 Å) and 4 Sr at 3.52 Å", "In2": "2 Co at 2.73 Å, 7 In (2 at 2.97, 1 at 2.98 and 4 at 3.24 Å) and 2 Sr at 4.00 Å"}, "lowest_mixture_of_other_formulas": [{"formula": "SrIn6", "space_group": "P4/nbm", "share_of_atoms": 0.875, "formation_energy_eV_per_atom": -0.297, "structure_is_from": "Alexandria"}, {"formula": "Co", "share_of_atoms": 0.125}], "energy_above_that_mixture_meV_per_atom": 64}, "notes_on_the_results": {"notes": ["The formation energy is relative to fcc Sr (ferromagnetic in r²SCAN, unlike the real metal; the moments lower that metal by about 8 meV per Sr atom), ferromagnetic fcc Co (lower in r²SCAN than its usual form) and tetragonal In.", "Only some starts reach its moments, and DFT often gives such a metal moments that the real one lacks, so this one's may not be real."]}, "run_times": {"relaxation_and_ground_state": ["The learned potential PET-OMat, first guess at the structure, which DFT may not use (8 atoms): 8 s on 4 vCPUs (AMD EPYC).", "r²SCAN single point, 12 runs: from 7 s (8 atoms, 196 k-points, light settings) to 32 s (16 atoms, 98 k-points, spin-polarised, light settings) on 4 vCPUs (AMD EPYC), summing to 2.9 min.", "r²SCAN single point, 3 runs (16 atoms, spin-polarised): from 13 s (128 k-points, light settings) to 18 s (243 k-points) on 16 vCPUs (AMD EPYC), summing to 48 s.", "r²SCAN relaxation, 7 runs: from 8 s (8 atoms, 432 k-points, 5 steps) to 26 s (16 atoms, 243 k-points, spin-polarised, 5 steps) on 16 vCPUs (AMD EPYC), summing to 99 s.", "r²SCAN single point with band energies (16 atoms, 243 k-points, bands at 60 k-points, spin-polarised): 32 s on 16 vCPUs (AMD EPYC).", "Together these used 60 vCPU-minutes."]}}